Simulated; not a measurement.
{"formula": "CuScO2", "space_group": "R-3m", "property": "point defect", "of": {"defect": "Sc on Cu's site"}, "method": {"name": "HSE06 supercell at one k-point, with the atoms held where r²SCAN left them after a search in PBEsol, and corrected for its size", "program": "VASP 6.6.1, with our DFT code for the band gap and the permittivities, and pydefect 0.10.1 for the correction", "known_error": "This sort of defect wasn't checked systematically, but donors' levels deeper than 0.1 eV were 0.3 eV from measured ones on average, and anion vacancies' 0.5 eV."}, "notes": ["Charges from +2 to −4 were calculated, in a supercell of 60 atoms whose images lie 9.6 Å apart. There, at one mean-value k-point, away from Γ, VASP relaxed 22 defect structures with PBEsol, and then, with r²SCAN, the best at each charge that the defect held. A relaxation stops, often at its first step in the second functional, once it is predicted to gain under 4 meV more in the first or 8 meV in the second, and that gain is counted. One that runs out of steps may have up to 50 meV left. The size correction (after Kumagai and Oba) uses a static permittivity of 8.0 to 14.8 by axis.", "Only the nearest neighbours are listed, so longer bonds may be left out.", "The remaining notes are on the crystal's structure and ground state.", "r²SCAN binds monovalent Cu in oxides too weakly against divalent Cu and the metal, by about 0.1 eV for each Cu atom in our test against measurement. So it makes Cu₂O unstable against CuO and Cu, though the real one is stable.", "r²SCAN puts Cu's and Ag's filled d levels too high, so such a compound's gap is typically 0.8 to 1.5 eV too narrow, and can close."], "caution": "Some of these results are doubtful; see the notes after them.", "structure": {"cell": {"a": 3.216, "c": 17.031}, "sites": [["Cu", "3a", 0, 0, 0], ["Sc", "3b", 0, 0, 0.5], ["O", "6c", 0, 0, 0.107]], "relaxed_in": "r²SCAN", "starting_structure": "a measured one from the Crystallography Open Database"}, "values": {"host_band_gap_eV": 3.6, "stable_charges": [2, 1, 0, -1, -2], "transition_levels": [{"charges": "+2/+1", "above_valence_band_eV": 1.97, "below_conduction_band_eV": 1.62}, {"charges": "+1/0", "above_valence_band_eV": 2.44, "below_conduction_band_eV": 1.16}, {"charges": "0/-1", "above_valence_band_eV": 3.17, "below_conduction_band_eV": 0.43}, {"charges": "-1/-2", "above_valence_band_eV": 3.37, "below_conduction_band_eV": 0.23}]}, "ground_state": {"method": "r²SCAN", "program": "our DFT code", "energy_above_hull_meV_per_atom": 12, "magnetic_order": "none"}, "notes_on_the_results": {"notes": ["VASP then ran HSE06 on seven of the defect's structures and on the perfect cell, with the atoms held. Those are the states that were stable in r²SCAN or might become so, and the hybrid hasn't tested any other charge. The valence-band top is the perfect cell's highest level, moved by r²SCAN's step from its k-point to the true top, and the gap of 3.6 eV is HSE06's by our DFT code.", "As the Fermi level rises through the gap, the defect's charge goes from +2 to +1, then 0, then −1, then −2. (+2/+1) lies 1.97 eV above the valence-band top and 1.62 eV below the conduction-band bottom. (+1/0) lies 2.44 eV above the valence-band top and 1.16 eV below the conduction-band bottom. (0/−1) lies 3.17 eV above the valence-band top and 0.43 eV below the conduction-band bottom. (−1/−2) lies 3.37 eV above the valence-band top and 0.23 eV below the conduction-band bottom.", "Counting from the valence-band top, the study from r²SCAN's energies, in the same gap, has (+2/+1) at 2.13 eV; (+1/0) at 2.43 eV; (0/−1) at 2.89 eV; (−1/−2) at 3.17 eV.", "At a charge of +2, it has 2 O at 1.96 Å, where Cu had 2 O at 1.82 Å, and lies 1.1 Å off the site. At a charge of +1, with one unpaired electron and 64% of the atoms' spin on one Sc, it has 2 O at 1.98 Å, where Cu had 2 O at 1.82 Å, and lies 0.8 Å off the site. At a charge of 0, it has 2 O at 1.95 Å, where Cu had 2 O at 1.82 Å. At a charge of −1, with one unpaired electron and 42% of the atoms' spin on one Sc, it has 2 O at 1.98 Å, where Cu had 2 O at 1.82 Å, and 2 Cu atoms have moved 0.7 Å towards the defect's site. At a charge of −2, it has 2 O at 1.98 Å, where Cu had 2 O at 1.82 Å, and 2 Cu atoms have moved 0.8 Å towards the defect's site.", "Where Sc has a partly filled d or f shell, its levels are less sure, since its structures and spins are r²SCAN's, and a hybrid too can misplace such a shell. That near the conduction-band bottom, and at so high a charge, (−1/−2) may not lie in the gap at all, given the error of the correction for the cell's size.", "The charge −1 is stable by only 0.10 eV, which is within this method's error, so it may not be stable at all. HSE06 often makes so wide a gap too narrow, by a few tenths of an eV or, in the widest, by over 2 eV, so levels may lie further from one edge or both than is given, and one just inside the true gap may be missed."]}, "run_times": {"this_property": ["Our DFT code, r²SCAN single point (4 atoms, 196 k-points): 3 s on 4 vCPUs (AMD EPYC).", "Our DFT code, HSE06 single point with band energies, 2 runs (4 atoms, 196 k-points): 7 s (bands at 1 k-point) and 23 s (bands at 3 k-points) on 16 vCPUs (AMD EPYC).", "Our DFT code, r²SCAN single point with band energies (4 atoms, 432 k-points, bands at 4 k-points): 3 s on 4 vCPUs (AMD EPYC).", "Our DFT code, r²SCAN DFPT Γ-point phonons, permittivity and Born charges with their ground state (4 atoms, 338 k-points, further k-points of its own for the field's response): 13 s on 4 vCPUs (AMD EPYC).", "pydefect, finite-size charge corrections, 30 runs: 2 to 3 s each on 4 vCPUs, summing to 65 s.", "Its runs, timed or not, include those on the perfect crystal, and the semilocal search for the defect's structures."]}}